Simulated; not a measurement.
{"formula": "LaIn3", "space_group": "Pm-3m", "property": "the elastic constants, and the bulk, shear and Young's moduli, in a hybrid", "method": {"name": "small strains in a hybrid, starting from the crystal as relaxed in PBE0", "program": "dft", "run_in": "PBE0", "as_run": ["The DFT code strained the relaxed crystal in PBE0. Its stresses are corrected for a coarse k-mesh by runs of r²SCAN. r²SCAN has next to no gap there, so a second coarse mesh checks that correction. With unscreened exchange a metal's shear constants may be further off."], "in_general": "The crystal is strained slightly along each independent direction, in the hybrid that relaxed it and its own magnetic order. Each cell's atoms are relaxed on a coarse k-mesh, and r²SCAN's change of stress on a fine one corrects for that, except in a magnetic or correlated insulator, or where a strain nearly closes r²SCAN's gap. The moduli are Hill's means at 0 K. The DFT code relaxes the crystal and each strained cell's atoms, and gives the stresses. Our own scripts combine them and fit the constants.", "caveats": ["Those differ slightly, which adds to the error of any difference between the runs, and can by itself fail a check."]}, "caution": "Some of these results are doubtful; see the notes after them.", "values": {"bulk_modulus_in_GPa": 56, "shear_modulus_in_GPa": 34, "Young's_modulus_in_GPa": 85}, "structure": {"cell": {"a": 4.76}, "sites": [["La", "1a", 0, 0, 0], ["In", "3c", 0, 0.5, 0.5]], "relaxed_in": "PBE0", "starting_structure": "a calculated one from the Materials Project"}, "notes_on_the_results": {"notes": ["The DFT code strained the relaxed crystal in PBE0. Its stresses are corrected for a coarse k-mesh by runs of r²SCAN. r²SCAN has next to no gap there, so a second coarse mesh checks that correction. With unscreened exchange a metal's shear constants may be further off.", "Elastic constants in GPa (atoms relaxed under strains of about 2%): C₁₁ = 99.7, C₁₂ = 34.3, C₄₄ = 35.4.", "A polycrystal, by Hill's mean: bulk modulus 56.1 GPa, shear modulus 34.3 GPa, Young's modulus 85.5 GPa, Poisson's ratio 0.25.", "With 500 k-points on the coarse mesh in place of 256, the bulk and shear moduli are 53.7 and 28.1 GPa, and single strains' stiffnesses move by up to 19%.", "Held at PBE0's lattice and not its own, and with its atoms relaxed, r²SCAN gives a bulk modulus of 56.1 GPa and a shear modulus of 29.9 GPa."], "on_the_method": {"caveats": ["With 500 k-points on the coarse mesh in place of 256, the bulk and shear moduli are 53.7 and 28.1 GPa, and single strains' stiffnesses move by up to 19%."]}}, "run_times": {"this_calculation": ["r²SCAN relaxation in a fixed cell for the elastic constants, 3 runs (4 atoms, 16×16×16 k-mesh, 1 step): 7 to 25 s each on 16 vCPUs, summing to 50 s.", "PBE0 relaxation in a fixed cell for the elastic constants, 2 runs (4 atoms, 256 k-points, 1 step): 31 to 46 s each on 16 vCPUs.", "r²SCAN single point for the elastic constants, 4 runs (4 atoms): from 9 s (256 k-points) to 11 s (500 k-points) on 4 vCPUs (Intel Xeon), summing to 39 s.", "r²SCAN single point for the elastic constants, 2 runs (4 atoms, 16×16×16 k-mesh): 9 to 13 s each on 16 vCPUs (AMD EPYC).", "PBE0 single point for the elastic constants, 2 runs (4 atoms, 500 k-points): 91 s to 1.7 min each on 16 vCPUs (Intel Xeon).", "Together these used 93 vCPU-minutes."]}}